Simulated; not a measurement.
{"formula": "RbLiOsCl6", "space_group": "P312", "property": "refractive index and optical absorption", "method": {"name": "r²SCAN+rVV10 by independent particles, moved to HSE06's gap, without excitons, local fields, phonons or spin–orbit coupling", "program": "dft", "known_error": "We have no test on magnets, and in our tests on 54 other crystals with direct gaps over 1.2 eV, it missed the refractive index measured below the gap by 3% on average."}, "notes": ["Spin–orbit coupling, which is left out, may change the gap and this spectrum.", "The onsets share the error of HSE06's gap. In our one test on a magnet of a 4d or 5d metal HSE06's gap was about 2 eV wider than the measured one, and in 44 magnetic insulators of 3d metals it missed by 0.7 eV on average.", "Coordinates of k are in the reciprocal axes of the conventional cell.", "The remaining notes are on the crystal's structure and ground state.", "Without a U, the gap in r²SCAN+rVV10 of a compound with moments on an open d shell can be several times too narrow.", "The magnetic orders were compared without spin–orbit coupling, which is strong on Os, and can change which is lowest.", "r²SCAN+rVV10 can choose the wrong magnetic order, or give one to a crystal that really has none."], "caution": "Some of these results are doubtful; see the notes after them.", "structure": {"cell": {"a": 6.305, "c": 7.25}, "sites": [["Rb", "1a", 0, 0, 0], ["Li", "1d", "1/3", "2/3", 0.5], ["Os", "1f", "2/3", "1/3", 0.5], ["Cl", "6l", 0.3756, 0.0208, 0.6871]], "relaxed_in": "r²SCAN+rVV10", "starting_structure": "a calculated one from the Alexandria database"}, "values": {"refractive_index_at_long_wavelengths": 1.87, "electronic_permittivity": 3.51, "refractive_index_at_589_nm": 1.74, "refractive_index_at_589_nm_by_polarisation": {"across c": 1.67, "along c": 1.86}, "birefringence_at_long_wavelengths": 0.082, "birefringence_at_589_nm": 0.188, "abbe_number": null, "onset_of_direct_absorption_at_1_per_μm_eV": 1.57, "onset_above_band_gap_eV": 0.05, "onset_of_direct_absorption_at_10_per_μm_eV": 1.62, "direct_absorption_at_589_nm_per_μm": 0, "efficiency_of_an_ideal_solar_cell_0.5_μm_thick_by_direct_absorption_percent": 12.6}, "ground_state": {"method": "r²SCAN+rVV10", "program": "dft", "energy_above_hull_meV_per_atom": 61, "magnetic_order": "ferromagnetic", "kind_of_order_is_decided_in_this_method": false}, "notes_on_the_results": {"notes": ["Every transition is moved up by 1.17 eV, which makes the least direct gap 1.57 eV, as in HSE06. The band gap in HSE06 is 1.52 eV, and without phonons nothing is absorbed between the two.", "The transition across r²SCAN+rVV10's least direct gap, at a point near k = (0.33, 0.33, 0.4), is weak: its Kane energy 2|p|²/m is 0.02 eV, as a mean over polarisations (0.03 across c and 0.00 along c). No transition at that point up to 3.0 eV higher has a mean Kane energy of 1 eV. But absorption is strong just above that gap, so the transition across the least direct gap doesn't describe the edge.", "The polarisations' onsets lie close together: their spread, from where one reaches 1 per μm to where all do, is 0.05 eV.", "Up to 9 eV, the mean ε₂, smoothed by 0.1 eV, has peaks of 1.9 at 1.7 eV, 3.3 at 4.3 eV, 3.3 at 6.4 eV and 4.8 at 8.0 eV.", "The mean index rises by 0.3296 from 656 to 486 nm, for an Abbe number of 2.2, which doesn't count, since the crystal absorbs at or near those wavelengths.", "Sunlight (AM1.5G) offers 28.4 mA/cm² above the band gap of 1.52 eV, of which a film 500 nm thick on a mirror, with no reflection at its front, absorbs 11.5 by direct transitions. With only the radiative loss of a perfect absorber with that gap, a film's efficiency would be 12.6%. That is as uncertain as the absorption near the edge.", "The shift exceeds the gap that it corrects, so the strength of the absorption near the edge is uncertain. Where that absorption is strong, the index is uncertain too, even at long wavelengths. In a magnet one shift for all transitions is crude, and those within an ion's own shell, which colour many such crystals, are missing. If p, d or f levels of Os form a band edge, spin–orbit coupling mixes them, which can brighten a weak or forbidden transition, though not one that parity forbids.", "The remaining notes are on the crystal's structure and ground state.", "The magnetic order is undecided, since the lowest states are too close to rank with confidence.", "By the formula's charges, its Os has four 5d electrons, and in an octahedron spin–orbit coupling usually leaves such an ion with no moment (J = 0). So the real crystal may well have no moments on Os, and no order of them. In our tests K₂OsBr₆ and Ba₂YIrO₆ kept their moments even with the coupling, though both are really non-magnetic (Warzanowski et al., doi:10.1103/PhysRevB.108.125120, 2023; and Hammerath et al., arXiv:1707.06027, 2017)."]}, "run_times": {"this_property": ["HSE06 single point with band energies (9 atoms, 48 k-points, bands at 4 k-points, spin-polarised): 79 s on 16 vCPUs (Intel Xeon).", "r²SCAN+rVV10 single point with independent-particle optics (9 atoms, 192 k-points, 86 bands, k·p interpolation between the k-points, spin-polarised): 2.2 min on 4 vCPUs (Intel Xeon).", "r²SCAN+rVV10 single point with independent-particle optics (9 atoms, 192 k-points, 1 k-point for the optics, 18 empty bands, spin-polarised): 22 s on 16 vCPUs (Intel Xeon).", "Together these used 36 vCPU-minutes."]}}